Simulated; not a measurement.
{"formula": "ThAu4", "space_group": "C2/m", "property": "relaxed structure and formation energy", "method": {"name": "r²SCAN", "program": "our DFT code", "known_error": "On alloys and other crystals with few anions or none in our tests, it missed measured formation enthalpies by 0.05 eV per atom and volumes by 1.5% on average. Its competing phases and elements may have used any of our builds. Put on one zero, their energies agreed within 0.13 meV per atom in nine of ten, but about one magnetic run in fifty ended in another state."}, "notes": ["A learned potential took the relaxation's first steps, and DFT finished it. No distortion of lower symmetry was looked for, except any that an order of spins or orbitals brings, so the crystal may be unstable against one.", "The values with spin–orbit coupling rest on a further run, with no atom moved. All the others leave it out. In our tests on ThN and ThTe, the coupling raised the formation energy by 0.01 eV per atom in our DFT code, but by 0.06 and 0.03 in VASP.", "The hull is built from a list of measured and predicted phases of these elements, in the same method. Most of those were relaxed by a learned potential and then loosely by DFT, which in a few left the potential's cell as it was.", "In our tests the cohesive energies of 22 transition metals missed by 0.4 eV per atom on average, and a compound carries its elements' errors in proportion.", "In our tests the cohesive energies of Th to Cm missed by up to 1 eV per atom.", "The states at the Fermi level are averaged over about 0.1 eV.", "A label such as Au1 counts that element's sites, in the structure's order.", "The formation energy is relative to fcc Th and fcc Au.", "Thorium has no stable isotope, so this crystal is radioactive."], "caution": "Some of these results are doubtful; see the notes after them.", "structure": {"cell": {"a": 8.761, "b": 4.934, "c": 5.31, "beta": 113.68}, "sites": [["Th", "2a", 0, 0, 0], ["Au", "4i", 0.2501, 0, 0.6528], ["Au", "4i", 0.3865, 0, 0.2347]], "relaxed_in": "r²SCAN", "before_relaxation": {"source": "a calculated one from the Open Quantum Materials Database", "space_group": "C2/m", "cell": {"a": 8.747, "b": 4.97, "c": 5.42, "beta": 114.51}, "sites": [["Th", "2a", 0, 0, 0], ["Au", "4i", 0.2428, 0, 0.6474], ["Au", "4i", 0.3894, 0, 0.2325]]}}, "values": {"formation_energy_eV_per_atom": -0.57, "energy_above_hull_meV_per_atom": 50, "cohesive_energy_eV_per_atom": 4.5, "band_gap_eV": 0.0, "states_at_fermi_level_per_eV_per_atom": 0.4, "unenhanced_sommerfeld_coefficient_mJ_per_K2_per_mol_of_atoms": 0.94, "density_g_per_cm3": 16.11, "volume_Å3_per_atom": 21.02, "magnetic_order": "none", "formation_energy_with_spin_orbit_eV_per_atom": -0.581, "band_gap_with_spin_orbit_eV": 0.0, "states_at_fermi_level_with_spin_orbit_per_eV_per_atom": 0.4, "dimensions_of_bonding": 3, "is_polar": false, "nearest_neighbours_Å": {"Au–Au": 2.72, "Th–Au": 3.1}, "neighbours": {"Th": "14 Au at 3.10 to 3.38 Å", "Au1": "7 Au at 2.83 to 2.99 Å and 4 Th (1 at 3.27, 2 at 3.32 and 1 at 3.38 Å)", "Au2": "6 Au at 2.72 to 2.99 Å and 3 Th at 3.10 Å"}, "lowest_mixture_of_other_formulas": [{"formula": "Th14Au51", "space_group": "P-6", "share_of_atoms": 0.929, "formation_energy_eV_per_atom": -0.667, "structure_is_from": "the Materials Project"}, {"formula": "Au", "share_of_atoms": 0.071}], "energy_above_that_mixture_meV_per_atom": 50}, "notes_on_the_results": {"notes": ["Learned potentials relaxed some other structures of this formula and put them higher, and DFT didn't calculate them, so one may still be lower. The nearest is in space group Pnma, and is estimated to lie about 30 meV per atom higher.", "The relaxed crystal is itself among the listed phases, one from OQMD.", "No lower state came from starting with parallel or opposed spins."]}, "run_times": {"relaxation_and_ground_state": ["The learned potential PET-MAD, first guess at the structure, which DFT may not use (5 atoms): 17 s on 4 vCPUs (AMD EPYC).", "Our DFT code, r²SCAN single point, 9 runs (5 atoms): from 8 s (96 k-points, spin-polarised) to 44 s (880 k-points) on 4 vCPUs (Intel Xeon), summing to 2.5 min.", "Our DFT code, r²SCAN single point, 4 runs (10 atoms, spin-polarised, light settings): from 10 s (150 k-points) to 24 s (160 k-points) on 16 vCPUs (Intel Xeon), summing to 59 s.", "Our DFT code, r²SCAN relaxation (5 atoms, 384 k-points, 6 steps): 11 s on 16 vCPUs (Intel Xeon).", "Our DFT code, r²SCAN single point with band energies (5 atoms, 448 k-points, bands at 538 k-points): 11 s on 16 vCPUs (Intel Xeon).", "Our DFT code, r²SCAN single point with density of states (5 atoms, 180 k-points, 1,440-point k-mesh for the density of states): 15 s on 4 vCPUs (Intel Xeon).", "Our DFT code, r²SCAN+SOC single point with density of states (5 atoms, 180 k-points, 1,440-point k-mesh for the density of states): 35 s on 16 vCPUs (Intel Xeon).", "Together these used 43 vCPU-minutes."]}}